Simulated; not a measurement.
{"step": "CH3C(CH3)OH* → CH3C(CH3)O* + H*", "face": "Rh(111)", "about": "Part of a network of reactions for the thermal atomic layer deposition of Rh on itself. The slab was cut from the crystal at rev-vdW-DF2's lattice (a = 3.811 Å), and is 6.6 Å thick, with its lowest 50% of atoms held. In rev-vdW-DF2's tests of this slab with Cl, CO and an adatom, a finer k-mesh than the energies' moved an energy of adsorption by up to 0.01 eV (0.6%), a wider cell (where the site was the same) by 0.04 eV (2.1%), and more held layers by 0.06 eV (3.0%), where the percentages are of those energies' mean size. The clean slab has no moment in rev-vdW-DF2, but r²SCAN+rVV10 has a magnetic state that is 3 meV an atom lower, which isn't used.", "method": "Plane-wave PAW DFT in our DFT code. rev-vdW-DF2 made the structures and vibrations, from starts that learned potentials proposed, and r²SCAN+rVV10, optB88-vdW and RPBE are single points on those structures. optB88-vdW is close kin to rev-vdW-DF2, so their agreement shows little, and RPBE has no dispersion, so it binds large fragments too weakly. A star marks what is adsorbed. Each fragment is alone in its cell on a clean face, where a film that grows is crowded and rough. Energies are electronic, with no zero-point energy unless they say so. The slab is Rh64, with its lowest 32 atoms held, in a cell of 1.01 nm² by 25 Å, with a dipole correction. Its k-mesh is 2×2 shifted for structures and 3×3 shifted for energies, which are extrapolated from a Gaussian smearing of 0.2 eV. Each energy had a search for lower electronic states. rev-vdW-DF2's also tested for a magnet, and the other methods have spin only where it found one. Wavenumbers are with the slab held still, so by the reduced mass the stretch of a bond to one of its atoms is too low, by up to about half where that atom is much the lighter. Reactants and products are each at their lowest found, and apart, from runs that aren't among those timed here. Atoms count as bonded within 1.22 times the sum of their covalent radii plus 0.1 Å, and hollows of different stacking aren't told apart.", "search": "The learned potential PET-MAD began 18 scans and 40 guesses with the bonds half made, and refined the lowest, which it also tried at 24 other places. Another learned potential climbed from 32 copies of the lowest tops. DFT tried 1 of the lowest paths, and a lower one may exist. Moves between sites and conformers are taken to be faster than the step. One calculator jumped between all these structures, which is the likely cause of any warning on its trajectory's energy.", "known_errors": ["Against 15 barriers of small molecules on Ru, Rh, Ir and NiAl, derived from measurements (three are those of functionals that match molecular beams, one of them RPBE), the mean absolute error was 0.41 eV (46% of the mean size) in rev-vdW-DF2, 0.50 (55%) in r²SCAN+rVV10, 0.35 (39%) in optB88-vdW and 0.16 (18%) in RPBE. On average rev-vdW-DF2 put the 7 from the gas 0.56 eV (77%) too low, the 5 splittings on the surface 0.29 eV (31%) too low and the 3 recombinations 0.28 eV (22%) too high. In rev-vdW-DF2, 29 differences between them of over 0.2 eV (0.87 on average) were 58% off, and 86% had the right sign. So rev-vdW-DF2 missed our pass mark (0.2 eV and 25%, with differences under 50% off and 85% right in sign). RPBE met it. Trends between faces are barely tested. No measured case had a halogen, a precursor or a large ligand, or was on Mo or a silicide.", "A random 162 steps were searched again on PET-MAD alone, about three times as hard and from another seed. In rev-vdW-DF2 its top was over 0.1 eV lower (about 14% of a typical barrier) in 24, and that much higher in 11. Only 10 of the lower ones were converged saddles that lead to the products, and those were at most 0.5 eV lower.", "As a test of the program alone, VASP made r²SCAN+rVV10 single points on the same structures for 1099 steps of smaller fragments without spin. Its barriers differed from our DFT code's by a mean 0.004 eV (0.6% of their mean size), and by at most 0.03."], "outcome": "The top is a saddle that was converged on DFT's forces, with a negative curvature along its mode. DFT relaxations from its two sides gave the structures before and after it. Those could stop at 0.05 eV/Å, so either may be a shelf and no true minimum.", "top_above_the_reactants_eV": {"rev-vdW-DF2": 0.7, "r²SCAN+rVV10": 0.77, "optB88-vdW": 0.74, "RPBE": 0.78, "range": "0.08 eV, 11% of their mean size (0.07 eV without RPBE)"}, "reaction_energy_eV": {"rev-vdW-DF2": -0.29, "r²SCAN+rVV10": -0.36, "optB88-vdW": -0.24, "RPBE": -0.16, "range": "0.20 eV, 76% of their mean size (0.12 eV without RPBE)", "signs": "agree"}, "rates": {"about": "By transition-state theory, at kT/h over the highest in free energy of the top and the two sides, with no tunnelling, diffusion or count of equivalent paths. Where two fragments meet, a constant is per site, and is to be multiplied by both coverages. The adsorbate's atoms vibrate harmonically on a rigid slab, with imaginary modes and those under 50 cm⁻¹ raised to that, which understates the entropy of what is loosely bound.", "°C": [200, 300, 400], "forward": {"rev-vdW-DF2_zero_point_change_to_the_top_eV": -0.21, "rev-vdW-DF2_prefactor_over_the_top_at_300_°C_per_s": "6.9e+12", "log10_rate_constant_per_s": {"rev-vdW-DF2": [7.6, 8.5, 9.2], "r²SCAN+rVV10": [6.8, 7.9, 8.7], "optB88-vdW": [7.2, 8.2, 9.0], "RPBE": [6.7, 7.8, 8.6], "range": [0.9, 0.7, 0.6], "range_without_RPBE": [0.8, 0.6, 0.5]}}, "backward": {"rev-vdW-DF2_zero_point_change_to_the_top_eV": -0.06, "rev-vdW-DF2_prefactor_over_the_top_at_300_°C_per_s": "1.3e+13", "log10_rate_constant_per_s": {"rev-vdW-DF2": [3.2, 5.0, 6.2], "r²SCAN+rVV10": [1.6, 3.7, 5.2], "optB88-vdW": [3.2, 5.0, 6.3], "RPBE": [3.6, 5.4, 6.6], "range": [2.0, 1.7, 1.4], "range_without_RPBE": [1.6, 1.3, 1.1]}}}, "in_rev-vdW-DF2": {"apart": {"CH3C(CH3)OH*": "C to 1 Rh; O to 1 Rh", "CH3C(CH3)O*": "C to 1 Rh; O to 2 Rh", "H*": "H to 3 Rh"}, "along_the_path": {"before": {"eV_against_the_top_on_the_structures_mesh": -0.7, "parting_O10–H11_Å": 0.98, "bonded": "C to 1 Rh; O to 1 Rh"}, "top": {"eV_against_the_top_on_the_structures_mesh": 0.0, "parting_O10–H11_Å": 1.5, "bonded": "C to 1 Rh; O to 1 Rh; H to 1 Rh"}, "after": {"eV_against_the_top_on_the_structures_mesh": -0.92, "parting_O10–H11_Å": 2.61, "bonded": "C to 1 Rh; O to 2 Rh; H to 3 Rh"}}, "at_the_top": {"bonds_to_the_slab_Å": {"C5–Rh(s)": [2.15], "O10–Rh(s)": [2.11], "H11–Rh(s)": [1.7]}, "own_bonds_Å": {"C1–C5": 1.52, "C5–C6": 1.52, "C5–O10": 1.39}, "bader_charge_e": -0.21, "bader_charges_e": {"C1": 0.01, "C5": 0.44, "C6": 0.01, "O10": -0.92}, "work_function_eV": {"clean": 5.43, "with_it": 4.93}, "d_band_centre_of_the_bonded_atoms_when_clean_eV": -1.77, "largest_move_of_a_slab_atom_Å": 0.16, "wavenumbers_cm-1": "851i 65 109 158 210 214 236 275 327 384 444 528 577 766 887 915 938 1013 1104 1144 1178 1326 1337 1358 1403 1410 1419 2742 2893 2911 2962 3007 3016", "structure_Å": "C1 0.00 0.00 2.74; H2 0.62 0.73 2.17; H3 -1.03 0.37 2.78; H4 0.43 0.00 3.76; C5 0.08 -1.41 2.17; C6 -0.74 -2.40 2.98; H7 -0.34 -2.43 4.01; H8 -0.67 -3.42 2.56; H9 -1.80 -2.10 3.03; O10 1.41 -1.80 2.05; H11 1.41 -3.13 1.37; Rh(s) -0.67 -1.43 0.16; Rh(s) 2.02 -1.43 0.07; Rh(s) 0.65 -3.81 0.02"}}, "run_times": ["a search for a fragment's poses with the learned potential PET-MAD (75 atoms): 184 s on 16 vCPUs (AMD EPYC).", "a search for a step's saddles with the learned potential PET-MAD (75 atoms): 591 s on 16 vCPUs (AMD EPYC).", "rev-vdW-DF2 search for a saddle and its ends in our DFT code, with the learned potential PET-MAD choosing the steps (75 atoms): 488 s on 16 vCPUs (AMD EPYC).", "rev-vdW-DF2 relaxation of a slab in our DFT code (64 atoms): 27 s on 16 vCPUs (AMD EPYC).", "rev-vdW-DF2 single point on a slab in our DFT code, with a search for lower electronic states, 3 runs (64 to 75 atoms): 18 to 261 s each on 16 vCPUs (AMD EPYC).", "r²SCAN+rVV10 single point on a slab in our DFT code, with a search for lower electronic states, 2 runs (64 to 75 atoms): 101 to 144 s each on 16 vCPUs (AMD EPYC).", "optB88-vdW single point on a slab in our DFT code, with a search for lower electronic states, 2 runs (64 to 75 atoms): 40 to 81 s each on 16 vCPUs (AMD EPYC, Intel Xeon).", "RPBE single point on a slab in our DFT code, with a search for lower electronic states, 2 runs (64 to 75 atoms): 29 to 48 s each on 16 vCPUs (AMD EPYC).", "searches for saddles and their ends with a learned potential, and not DFT (75 atoms): 53 s on one shared H100.", "rev-vdW-DF2 force constants of an adsorbate by finite differences in our DFT code, 2 runs (75 atoms): 400 to 584 s each on 16 vCPUs (AMD EPYC)."]}